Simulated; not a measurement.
{"material": "amorphous Ta₀.₉Hf₀.₁O₂.₄₅ on Ge", "family": "amorphous insulators on silicon, germanium and other cubic channels", "design": {"channel": "Ge", "host": "Ta", "guest": "Hf", "share": 0.1, "nitrogen": 0}, "what": "one cell of amorphous Ta₀.₉Hf₀.₁O₂.₄₅", "formula": "Hf3Ta26O71", "method": "Quenched from the melt with the learned potential PET-MAD, which also gave the vibrations, and relaxed with its cell in r²SCAN (our DFT code). The gap with vibrations is from one snapshot, so its difference from the gap at rest is noisy. A gap is at Γ. It passes over one filled level for every 20 anions, and up to as many empty ones that are spread over fewer than ten atoms. The optical permittivity is from r²SCAN in VASP.", "check_against_measurements": {"summary": "This method failed its check, against internal photoemission from one group on 12 channels and photoemission from seven groups on silicon. Between channels, a change in the insulator's conduction edge over the channel's valence edge was 0.68 eV off (root mean square), where 0.5 was allowed and predicting no change gives 0.70. A change of insulator was 0.69 eV off for electrons, against 0.64, and 0.87 for holes, against 0.92. Without silica, both were about twice as far off as predicting no change. Against internal photoemission, the conduction edges of insulators other than silica lay 0.5 eV too low on silicon, on average, and 0.5 eV too high on germanium. Barriers for holes were 0.7 eV too high on average, and Al₂O₃'s and HfO₂'s on silicon 0.9 to 2.3 eV too high. Nine of the alloy channels weren't compared, SiGe among them. The channel's gap, which the barrier for electrons subtracts, is unchecked, as are the density, the permittivity and the bonds.", "properties": {}}, "caveats": ["By our own rule, a cell is partly crystallised if its cations' strongest Bragg peak is over half a perfect crystal's. Glassy ones have 0.15 to 0.4 of it, and some lie between.", "The hybrid's gaps of these glasses can miss those of real films by about 2 eV either way. Silica's is 9.9 eV against a measured 8.9 (Afanas'ev and Stesmans, 2000)."], "quench_ps": 13.8, "partly_crystallised": false, "density_g_cm3": 6.762, "optical_permittivity_zz": 3.767, "gap_ev": {"r2scan": 3.937, "hse06": 5.024, "dielectric_dependent_pbe0": 5.936, "dielectric_dependent_pbe0_with_vibrations": 5.809}, "cations": {"Hf": {"anions_around": 6.0, "median_bond_angstrom": 2.095}, "Ta": {"anions_around": 5.731, "median_bond_angstrom": 1.957}}, "largest_force_left_ev_angstrom": 0.05, "structure_from_learned_potential": {"lattice_angstrom": [[11.665, 0.0, 0.0], [0.0, 11.665, 0.0], [0.0, 0.0, 11.665]], "sites_fractional": [["O", 0.0096, 0.3972, 0.6557], ["Ta", 0.2553, 0.1693, 0.3659], ["Ta", 0.285, 0.9739, 0.6414], ["Ta", 0.932, 0.5753, 0.1004], ["O", 0.9091, 0.9833, 0.1286], ["O", 0.4448, 0.228, 0.9341], ["O", 0.0335, 0.4048, 0.8646], ["Ta", 0.4911, 0.1923, 0.5255], ["Ta", 0.3502, 0.2168, 0.0707], ["O", 0.7915, 0.7179, 0.5194], ["O", 0.1103, 0.0694, 0.3926], ["O", 0.5476, 0.0766, 0.6368], ["Ta", 0.8208, 0.1922, 0.8359], ["Ta", 0.839, 0.1504, 0.1044], ["O", 0.691, 0.2254, 0.1027], ["O", 0.9071, 0.9525, 0.4836], ["O", 0.7271, 0.5378, 0.8141], ["O", 0.8238, 0.3292, 0.7499], ["Ta", 0.7444, 0.6571, 0.931], ["O", 0.7944, 0.0663, 0.9608], ["Ta", 0.6168, 0.1805, 0.2452], ["Hf", 0.0571, 0.8847, 0.0728], ["O", 0.8179, 0.1997, 0.2726], ["O", 0.0412, 0.4503, 0.0787], ["O", 0.401, 0.3779, 0.1112], ["O", 0.2459, 0.218, 0.2184], ["O", 0.9015, 0.5688, 0.9283], ["O", 0.3289, 0.1054, 0.5637], ["O", 0.7831, 0.7546, 0.8003], ["Ta", 0.4332, 0.714, 0.9968], ["O", 0.3873, 0.0336, 0.8019], ["O", 0.2307, 0.5317, 0.2464], ["Ta", 0.5314, 0.7584, 0.301], ["O", 0.6607, 0.182, 0.816], ["O", 0.2007, 0.9352, 0.7861], ["O", 0.7682, 0.8313, 0.0028], ["O", 0.4139, 0.8851, 0.6209], ["Ta", 0.2371, 0.8822, 0.3524], ["O", 0.8215, 0.8317, 0.2985], ["O", 0.8382, 0.4385, 0.1644], ["O", 0.0938, 0.0538, 0.6558], ["O", 0.6408, 0.3361, 0.2991], ["Ta", 0.052, 0.3095, 0.9947], ["O", 0.5839, 0.6698, 0.9489], ["O", 0.4734, 0.1731, 0.1836], ["O", 0.1127, 0.5036, 0.4748], ["Ta", 0.3014, 0.9262, 0.9422], ["O", 0.0136, 0.1781, 0.8633], ["O", 0.5939, 0.7477, 0.6723], ["Hf", 0.7203, 0.6312, 0.658], ["O", 0.3732, 0.7941, 0.3352], ["O", 0.2061, 0.9041, 0.5171], ["O", 0.617, 0.8221, 0.1797], ["O", 0.8767, 0.05, 0.7563], ["O", 0.9445, 0.2081, 0.5255], ["O", 0.9891, 0.7284, 0.0883], ["O", 0.1699, 0.2665, 0.479], ["O", 0.775, 0.6293, 0.0902], ["O", 0.977, 0.5924, 0.2661], ["Ta", 0.7651, 0.8891, 0.1604], ["O", 0.6204, 0.9423, 0.8201], ["O", 0.5691, 0.3307, 0.5143], ["O", 0.6107, 0.5364, 0.5713], ["O", 0.448, 0.2601, 0.6885], ["O", 0.5848, 0.1283, 0.4036], ["Ta", 0.0416, 0.3541, 0.5099], ["Ta", 0.7693, 0.8565, 0.4585], ["Ta", 0.0545, 0.0241, 0.8266], ["O", 0.3381, 0.5907, 0.0322], ["O", 0.7153, 0.9286, 0.5986], ["Ta", 0.1146, 0.5883, 0.3416], ["O", 0.9633, 0.3708, 0.3671], ["O", 0.479, 0.6518, 0.1734], ["Ta", 0.3816, 0.5143, 0.1855], ["O", 0.1454, 0.8971, 0.2225], ["Ta", 0.4969, 0.1599, 0.7963], ["O", 0.4558, 0.4778, 0.3268], ["O", 0.4037, 0.8553, 0.0665], ["Ta", 0.9061, 0.4669, 0.7807], ["O", 0.7023, 0.0328, 0.193], ["O", 0.2077, 0.274, 0.0003], ["Ta", 0.5728, 0.9048, 0.6727], ["O", 0.9922, 0.2074, 0.115], ["O", 0.5978, 0.6347, 0.3679], ["O", 0.3877, 0.2473, 0.409], ["O", 0.8577, 0.2742, 0.973], ["O", 0.334, 0.0605, 0.0348], ["O", 0.9693, 0.9018, 0.8928], ["Ta", 0.0118, 0.067, 0.5163], ["O", 0.134, 0.0212, 0.9691], ["O", 0.3811, 0.7929, 0.8653], ["O", 0.3219, 0.0209, 0.3409], ["Ta", 0.5962, 0.4694, 0.4267], ["Ta", 0.8173, 0.3647, 0.2977], ["Hf", 0.7926, 0.9214, 0.8533], ["O", 0.152, 0.7328, 0.3838], ["O", 0.1957, 0.8199, 0.9974], ["O", 0.6132, 0.8614, 0.4053], ["O", 0.8893, 0.5782, 0.6702], ["O", 0.7591, 0.4705, 0.4089]]}, "structure_after_r2scan": {"lattice_angstrom": [[11.803, 0.307, 0.085], [0.307, 11.724, -0.368], [0.085, -0.368, 11.335]], "sites_fractional": [["O", 0.0263, 0.4026, 0.6624], ["Ta", 0.2552, 0.1534, 0.3729], ["Ta", 0.2988, 0.9825, 0.6457], ["Ta", 0.9165, 0.5843, 0.1197], ["O", 0.8996, 0.976, 0.1247], ["O", 0.4499, 0.2031, 0.9361], ["O", 0.0229, 0.4014, 0.8742], ["Ta", 0.4924, 0.1935, 0.5221], ["Ta", 0.3416, 0.2045, 0.072], ["O", 0.8017, 0.7161, 0.5101], ["O", 0.1134, 0.0653, 0.4208], ["O", 0.5695, 0.0697, 0.6051], ["Ta", 0.837, 0.2026, 0.8238], ["Ta", 0.8402, 0.1419, 0.0941], ["O", 0.6893, 0.2139, 0.0842], ["O", 0.9079, 0.9566, 0.4861], ["O", 0.7335, 0.5496, 0.804], ["O", 0.8322, 0.3376, 0.7404], ["Ta", 0.7496, 0.6785, 0.9272], ["O", 0.8239, 0.0663, 0.932], ["Ta", 0.6144, 0.1869, 0.2328], ["Hf", 0.0515, 0.877, 0.1008], ["O", 0.8089, 0.2098, 0.2632], ["O", 0.0195, 0.4504, 0.097], ["O", 0.3878, 0.3672, 0.1203], ["O", 0.2435, 0.1937, 0.2198], ["O", 0.8909, 0.5748, 0.9386], ["O", 0.3338, 0.1079, 0.5613], ["O", 0.7896, 0.7529, 0.7841], ["Ta", 0.4393, 0.7042, 0.0072], ["O", 0.4244, 0.0154, 0.7628], ["O", 0.2262, 0.5414, 0.2323], ["Ta", 0.5376, 0.7551, 0.3127], ["O", 0.6795, 0.1941, 0.8075], ["O", 0.2227, 0.9464, 0.7999], ["O", 0.7616, 0.8505, 0.9765], ["O", 0.4182, 0.8791, 0.59], ["Ta", 0.2429, 0.8686, 0.3681], ["O", 0.8144, 0.8413, 0.298], ["O", 0.8092, 0.473, 0.1815], ["O", 0.1172, 0.0558, 0.6629], ["O", 0.63, 0.3474, 0.2889], ["Ta", 0.0442, 0.308, 0.0007], ["O", 0.5908, 0.6793, 0.9508], ["O", 0.4723, 0.1663, 0.1742], ["O", 0.112, 0.5022, 0.4702], ["Ta", 0.2825, 0.8992, 0.9615], ["O", 0.02, 0.1759, 0.8671], ["O", 0.5993, 0.7618, 0.6832], ["Hf", 0.7234, 0.6344, 0.6465], ["O", 0.3795, 0.7754, 0.3521], ["O", 0.2136, 0.8954, 0.5303], ["O", 0.6067, 0.8322, 0.1909], ["O", 0.9003, 0.0718, 0.7158], ["O", 0.9498, 0.2187, 0.5277], ["O", 0.9865, 0.7263, 0.1016], ["O", 0.1708, 0.273, 0.4731], ["O", 0.7737, 0.683, 0.1007], ["O", 0.9659, 0.6066, 0.2839], ["Ta", 0.7549, 0.8801, 0.151], ["O", 0.6207, 0.9802, 0.8155], ["O", 0.5465, 0.341, 0.5156], ["O", 0.5883, 0.5559, 0.5778], ["O", 0.4649, 0.2446, 0.6954], ["O", 0.5968, 0.1402, 0.3928], ["Ta", 0.04, 0.3596, 0.5063], ["Ta", 0.7759, 0.8591, 0.4666], ["Ta", 0.0618, 0.0182, 0.8252], ["O", 0.3567, 0.5751, 0.0211], ["O", 0.7365, 0.9197, 0.63], ["Ta", 0.1103, 0.5906, 0.3432], ["O", 0.9514, 0.3769, 0.365], ["O", 0.4821, 0.6484, 0.1747], ["Ta", 0.3792, 0.514, 0.1834], ["O", 0.1415, 0.8891, 0.2413], ["Ta", 0.5264, 0.1452, 0.7992], ["O", 0.4427, 0.4929, 0.3357], ["O", 0.3818, 0.8413, 0.0889], ["Ta", 0.9054, 0.4733, 0.7782], ["O", 0.6976, 0.0316, 0.1801], ["O", 0.2019, 0.2723, 0.006], ["Ta", 0.5612, 0.9136, 0.6643], ["O", 0.9869, 0.2016, 0.1143], ["O", 0.6109, 0.6279, 0.36], ["O", 0.3864, 0.2326, 0.4024], ["O", 0.8578, 0.2794, 0.975], ["O", 0.3197, 0.051, 0.0224], ["O", 0.9699, 0.8953, 0.8234], ["Ta", 0.0027, 0.0707, 0.5409], ["O", 0.1101, 0.9956, 0.9847], ["O", 0.3796, 0.7832, 0.8749], ["O", 0.3228, 0.0014, 0.3424], ["Ta", 0.5786, 0.4729, 0.4348], ["Ta", 0.8049, 0.374, 0.3007], ["Hf", 0.7963, 0.9276, 0.807], ["O", 0.1513, 0.7296, 0.3957], ["O", 0.1805, 0.7955, 0.0053], ["O", 0.6136, 0.8573, 0.4366], ["O", 0.8903, 0.5687, 0.6544], ["O", 0.7449, 0.455, 0.4383]]}, "run_times": ["r²SCAN and HSE06 on the channel's crystal in our DFT code (8 atoms): 44 s on 16 vCPUs (Intel Xeon).", "melt, quench and vibrations of the glass with PET-MAD, 6 runs (100 atoms): 1,590 to 1,985 s each on 4 vCPUs (AMD EPYC).", "r²SCAN relaxation of the glass in our DFT code, 6 runs (100 atoms): 165 to 435 s each on 16 vCPUs (AMD EPYC, Intel Xeon).", "levels of the glass in our DFT code, once with HSE06 and twice with dielectric-dependent PBE0, 6 runs (100 atoms): 236 to 501 s each on 16 vCPUs (AMD EPYC).", "melt and quench of the insulator on the channel with PET-MAD, 10 runs (218 atoms): 527 to 1,132 s each on 16 vCPUs (AMD EPYC, Intel Xeon).", "r²SCAN relaxation of the stack in our DFT code, 10 runs (218 atoms): 259 to 676 s each on 16 vCPUs (AMD EPYC, Intel Xeon)."]}